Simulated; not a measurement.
{"formula": "ScPd8Sn2", "space_group": "Immm", "property": "orbital make-up of the electronic states", "method": {"name": "r²SCAN, with Löwdin's projections of the states", "program": "our DFT code", "known_error": "In our tests on 61 crystals, our DFT code and VASP agreed within 0.05 eV on a centre and 1 point on a share nine times in ten, but another choice of orbitals often changes a share by 10 to 60% of itself, and typically moves a centre by 0.1 eV, or by 0.3 for an early metal's d and 0.7 for a metal's p."}, "notes": ["Our DFT code projects the states on free atoms' orbitals, made orthogonal by Löwdin's method, and our own script averages over energy, so counts and shares are approximate.", "A shell's centre is the mean energy of the middle 80% of its filled states, over all its element's atoms, and its marks are the means around their 10% and 90% points. Its count includes its share of the bonds, so a formally empty shell has one too.", "Energies are from the Fermi level, and states are counted down to −12 eV, or −17 for Sc 3d, Sn 5s and Sn 5p. A shell may have gaps between its marks, so its centre is a mean and needn't be a level. Weight in a distant band can pull a mark far out, and the centre too.", "Densities of states are of both spins, and are converged to about 5%, except beside narrow peaks and in dips. Those at the Fermi level are averaged over about 0.1 eV, so beside a steep edge they take in its tail.", "The rest of the states lies in shells that aren't named, such as most elements' outer s, or in no orbital, as between the atoms. Most metals' empty p shells aren't projected on, so their neighbours' counts and shares take in part of that weight.", "The d shell of Sc is wide enough to take in part of the neighbours' states, so its weight in the filled states and at the Fermi level can be too high.", "These states are calculated without spin–orbit coupling, which would split Sn 5p."], "values": {"filled_shells": {"Sc 3d": {"electrons_per_atom": 1.6, "centre_eV": -2.72, "lower_mark_eV": -4.7, "upper_mark_eV": -0.6}, "Pd 4d": {"electrons_per_atom": 9.4, "centre_eV": -2.91, "lower_mark_eV": -4.7, "upper_mark_eV": -1.3}, "Sn 5s": {"electrons_per_atom": 1.4, "centre_eV": -8.05, "lower_mark_eV": -9.4, "upper_mark_eV": -2.0}, "Sn 5p": {"electrons_per_atom": 2.6, "centre_eV": -3.81, "lower_mark_eV": -5.6, "upper_mark_eV": -0.7}}, "states_at_the_fermi_level_per_eV_per_atom": 0.33, "mean_states_per_eV_per_atom_in_ranges_from_the_fermi_level": {"−1.5 to 0 eV": 0.75, "−0.3 to 0 eV": 0.37, "0 to 0.3 eV": 0.29, "0 to 1.5 eV": 0.34}, "shares_at_the_fermi_level_percent": {"Pd 4d": 40, "Sn 5p": 21, "Sc 3d": 11, "Sn 5s": 3, "the rest": 24}, "states_at_the_fermi_level_per_eV_per_atom_of_its_element": {"Sc 3d": 0.4, "Pd 4d": 0.18, "Sn 5s": 0.063, "Sn 5p": 0.38}}, "structure": {"cell": {"a": 4.058, "b": 7.387, "c": 12.298}, "sites": [["Sc", "2a", 0, 0, 0], ["Pd", "4h", 0, 0.2191, 0.5], ["Pd", "4j", 0.5, 0, 0.1513], ["Pd", "8l", 0, 0.2636, 0.1647], ["Sn", "4i", 0, 0, 0.3244]], "relaxed_in": "r²SCAN", "starting_structure": "a calculated one from the Alexandria database"}, "ground_state": {"method": "r²SCAN", "program": "our DFT code", "energy_above_hull_meV_per_atom": 34, "magnetic_order": "none"}, "notes_on_the_results": {"notes": ["Within 1.5 eV of the Fermi level the density of states, per eV and atom and averaged over about 0.1 eV, is highest (1.59) at the lower end of that range. Within 1.5 eV of the Fermi level it is lowest (0.27) at +0.25 eV."]}, "run_times": {"this_property": ["Our DFT code, r²SCAN single point with density of states (11 atoms, 9×9×9 k-mesh, 17×17×17 k-mesh for the density of states): 69 s on 16 vCPUs (AMD EPYC)."]}}